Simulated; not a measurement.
{"subject": "A step of wet etching: the Si–N bond of SiF₃–N(SiH₃)₂, attacked in water by F⁻, with 2 further water molecules", "context": "The cluster is a free molecule that stands for one site of silicon nitride, with no lattice to hold it. The etchant is met in ammonium fluoride and buffered HF. Clusters and etchants are crossed systematically, so this needn't be a workable etch, and one step's rate isn't a film's etch rate.", "cluster_smiles": "F[Si:1](F)(F)[N:2]([SiH3])[SiH3]", "etchant_smiles": "[F-:3]", "numbered_atoms": "1 is the centre, 2 leaves it, and 3 or an atom like it attacks. Protons on N, O, S and halogens are free to move, so the names are of the starting forms.", "total_charge": -1, "method": {"search": "A learned potential (OrbMol-v2), with a correction for the solvent that we fitted to DFT, searched at random for the complexes, intermediates and saddles, with protons passing directly or by way of the other molecules. It kept only paths on which the named etchant breaks the named bond, though a water may bind the centre too, and which leave the cluster's other bonds whole. So an attack by another of the molecules, on another bond or on a capping group may be faster. Most of that search ran on a quicker network that we taught to copy the potential, which then refined the lowest. All structures are closed shells, so no path by way of radicals, or of the solid's own electrons and holes, was searched.", "structures_and_vibrations": "B3LYP-D4 in PySCF, in a C-PCM continuum of water with SMD's radii (but at least 2 Å for metals), then converged the lowest candidates, followed each saddle downhill to both its ends by relaxations in short steps, and gave the vibrations, by differences of its forces. Its basis is def2-SVP on H to F, and def2-TZVP on heavier atoms without the main groups' f functions, with diffuse functions on N, chalcogens and halogens. Every structure, vibration and energy here is from DFT or beyond. ", "energies": "Final energies are single points by PySCF, in the def2-TZVPD basis with density fitting, in SMD's continuum of water at 25 °C, with SMD18's radii for Br and I and at least 2 Å for each metal. Elements past Kr have def2's scalar-relativistic core potentials, and there is no other relativity, no spin–orbit coupling and no counterpoise correction. The second continuum is C-PCM, with 1.2 times the van der Waals radii (1.32 Å for H, and at least 2.4 Å for metals) and no surface tensions. The values in a vacuum are on the same structures. There most ions with two or more negative charges don't bind their last electrons, which only the basis holds in. CCSD(T) is a composite estimate of its basis limit in a vacuum, with ωB97M-V's solvation energy added: Hartree–Fock in quadruple zeta, MP2's correlation extrapolated from triple and quadruple zeta (both by PySCF), and Psi4's DLPNO-CCSD(T) less its local MP2 in triple zeta, with its normal cut-offs, but for a tight one on pairs and looser ones on triples. The bases are jun-cc-pV(n+d)Z for H, B to F and Al to Cl, cc-pwCVnZ for the d block, and aug-cc-pwCVnZ less its highest diffuse shell for the heavier p block, with core potentials from Cu on. The d block's outer cores and the heavier p block's d shells are correlated, and other cores are frozen. On 14 small reactions of ours, the local approximation was 0.014 eV (0.6% of their mean size) from canonical CCSD(T) on average, and at most 0.04 eV (3%), and bound every complex a little too weakly.", "charges_and_bond_orders": "Charges, Wiberg's bond orders (both in intrinsic atomic orbitals) and frontier levels are ωB97M-V's in SMD. Atoms are numbered by their lines in that point's own structure, and angles are in degrees.", "free_energies": "A free energy adds to each method's energy the zero-point and thermal terms of a rigid rotor and harmonic oscillator, with Grimme's free-rotor entropy for soft modes, at 1 mol/L. Each state is the lowest arrangement that was found for it, with no symmetry number or entropy of conformers, so values are for one bond. Changes of conformer and of hydrogen bonds, the moves of protons away from an intermediate's centre or within the reactants' and products' complexes, and a metal's uptake of water are all taken to be fast.", "barriers_and_rates": "The barrier is the largest rise in free energy along the path, from the separate reactants, their complex, or any intermediate that is reached before that rise's top. B3LYP-D4, with estimated thermal terms, judges which minima off the path are so reached. But where such a minimum seemed deep enough to raise the barrier, and its way in lay within about 30 kJ/mol of that top, ωB97M-V at 25 °C settles it for all methods. Every method's barrier is along the path that is lowest by ωB97M-V, which needn't be its own lowest. Rates are Eyring's, with no tunnelling or recrossing. The continuum is that of pure water at 25 °C at every temperature, which is a rough stand-in for a hot or concentrated bath, and its own entropy is counted in the energy. Bringing molecules together costs a gas's entropy here, so a barrier from the separate reactants probably grows too fast with temperature, by roughly 15 kJ/mol in 100 K, and these rates give no reliable activation energy."}, "known_errors": "These calculations missed their check against measurements, in every method. On 31 measured rates of molecules in water, ωB97M-V's barriers are 13 kJ/mol (17%) off on average, which is over a hundredfold in rate. It orders 49 of 53 clearly different pairs of molecules' rates rightly, but its differences are about as far off as the measured ones are large. Against 19 etch rates of Si, Ge and their compounds, each taken as one site's barrier, it's 27 kJ/mol (30%) off, and orders only 16 of 21 clear pairs rightly, so it doesn't predict selectivities. Its 22 activation energies are 30 kJ/mol (51%) too low on average. No molecule tested an oxidation, fluoride's attack on Si, or any bond of Si or Ge but Si–O, and nothing tested HfO₂, ZrO₂, a low-k film or any III–V compound but AlN. For Si–N bonds, ωB97M-V's barriers are 38 kJ/mol (40%) too low on average against six etch rates of silicon nitride, and they wrongly make it faster than silica in dilute HF. In our own tests, three new searches in place of the one, with an earlier and less thorough way of following them up, moved 102 barriers by 4 kJ/mol (6%) on average, 13 of them by over 10, and by at most 26. Converging and vibrating the structures again in a triple-zeta basis on every atom moved 21 smaller cases' barriers by 1.2 kJ/mol (1.4%) on average, and by at most 4. The forces leave out the grid's response. Adding it, on a finer grid, moved 34 structures' free energies by 0.3 kJ/mol on average (0.4% of a typical barrier), and by at most 3.", "separate_reactants": {"about": "The zero of every level is the cluster alone at 1 mol/L, and the etchant together with its waters at 1 mol/L, each in the continuum.", "cluster": {"centre": "Si2", "centre's_charge": 2.08, "centre's_neighbours": [{"atoms": "Si2–N5", "group": "N(Si)(Si), which leaves", "length_ang": 1.675, "bond_order": 0.83, "charge": -1.36, "hydrogen_bonds_accepted": 0}, {"atoms": "Si2–F1", "group": "F", "length_ang": 1.591, "bond_order": 0.66, "charge": -0.56, "hydrogen_bonds_accepted": 0, "angle_from_the_leaving_atom": 114}, {"atoms": "Si2–F3", "group": "F", "length_ang": 1.592, "bond_order": 0.65, "charge": -0.56, "hydrogen_bonds_accepted": 0, "angle_from_the_leaving_atom": 110}, {"atoms": "Si2–F4", "group": "F", "length_ang": 1.592, "bond_order": 0.66, "charge": -0.56, "hydrogen_bonds_accepted": 0, "angle_from_the_leaving_atom": 114}], "highest_filled_eV": -10.519, "lowest_empty_eV": 0.73}, "etchant_with_its_waters": {"molecules": "F⁻ + 2 H₂O", "highest_filled_eV": -10.877, "imaginary_modes_counted_as_real_per_cm": ["32i"]}}, "mechanism": "associative: the centre takes a new group, and the bond breaks afterwards", "lowest_path_found": [{"point": "held point 1", "what": "No lower saddle was found for this part, in which Si2–F8 forms. In its place this is the structure relaxed with Si2–F8 held apart, from which DFT falls to the bonded side when it's let go.", "force_left_on_that_bond_eV_per_ang": 0.12, "free_energy_at_25_C_kJ_per_mol": {"ωB97M-V": 30.7, "PBE0-D3(BJ)": 34.3, "r²SCAN-D4": 28.0, "LC-ωPBE-D3(BJ)": 33.9, "CCSD(T)": 34.7, "ωB97M-V in C-PCM": 36.8}, "energy_without_thermal_terms_by_ωB97M-V_kJ_per_mol": -22.7, "centre": "Si2", "centre's_charge": 2.06, "centre's_neighbours": [{"atoms": "Si2–N5", "group": "N(Si)(Si), which leaves", "length_ang": 1.675, "bond_order": 0.84, "charge": -1.35, "hydrogen_bonds_accepted": 0}, {"atoms": "Si2–F1", "group": "F", "length_ang": 1.588, "bond_order": 0.66, "charge": -0.56, "hydrogen_bonds_accepted": 0, "angle_from_the_leaving_atom": 113}, {"atoms": "Si2–F3", "group": "F", "length_ang": 1.593, "bond_order": 0.65, "charge": -0.56, "hydrogen_bonds_accepted": 0, "angle_from_the_leaving_atom": 115}, {"atoms": "Si2–F4", "group": "F", "length_ang": 1.597, "bond_order": 0.65, "charge": -0.57, "hydrogen_bonds_accepted": 0, "angle_from_the_leaving_atom": 111}, {"atoms": "Si2–F8", "group": "F", "length_ang": 3.476, "bond_order": 0, "charge": -0.74, "hydrogen_bonds_accepted": 2, "angle_from_the_leaving_atom": 74}], "other_imaginary_modes_counted_as_real_per_cm": ["10i"]}, {"point": "intermediate 1", "what": "an adduct", "molecules": "Si₃H₆NF₄⁻ + 2 H₂O", "free_energy_at_25_C_kJ_per_mol": {"ωB97M-V": -48.5, "PBE0-D3(BJ)": -39.2, "r²SCAN-D4": -47.3, "LC-ωPBE-D3(BJ)": -39.3, "CCSD(T)": -45.6, "ωB97M-V in C-PCM": -49.0}, "energy_without_thermal_terms_by_ωB97M-V_kJ_per_mol": -114.3, "centre": "Si2", "centre's_charge": 1.99, "centre's_neighbours": [{"atoms": "Si2–N5", "group": "N(Si)(Si), which leaves", "length_ang": 1.734, "bond_order": 0.74, "charge": -1.33, "hydrogen_bonds_accepted": 0}, {"atoms": "Si2–F1", "group": "F", "length_ang": 1.646, "bond_order": 0.58, "charge": -0.59, "hydrogen_bonds_accepted": 1, "angle_from_the_leaving_atom": 123}, {"atoms": "Si2–F3", "group": "F", "length_ang": 1.696, "bond_order": 0.51, "charge": -0.62, "hydrogen_bonds_accepted": 0, "angle_from_the_leaving_atom": 92}, {"atoms": "Si2–F4", "group": "F", "length_ang": 1.725, "bond_order": 0.47, "charge": -0.6, "hydrogen_bonds_accepted": 1, "angle_from_the_leaving_atom": 91}, {"atoms": "Si2–F8", "group": "F", "length_ang": 1.638, "bond_order": 0.6, "charge": -0.6, "hydrogen_bonds_accepted": 0, "angle_from_the_leaving_atom": 123}]}, {"point": "saddle 1", "what": "Between the two ends of its descents, Si2–O10 forms.", "unstable_mode_per_cm": "88i", "that_mode_mostly_changes": ["Si2–O10"], "free_energy_at_25_C_kJ_per_mol": {"ωB97M-V": -25.0, "PBE0-D3(BJ)": -9.6, "r²SCAN-D4": -23.8, "LC-ωPBE-D3(BJ)": -12.3, "CCSD(T)": -17.2, "ωB97M-V in C-PCM": -27.5}, "energy_without_thermal_terms_by_ωB97M-V_kJ_per_mol": -91.9, "centre": "Si2", "centre's_charge": 1.97, "centre's_neighbours": [{"atoms": "Si2–N5", "group": "N(Si)(Si), which leaves", "length_ang": 1.755, "bond_order": 0.67, "charge": -1.34, "hydrogen_bonds_accepted": 0}, {"atoms": "Si2–F1", "group": "F", "length_ang": 1.667, "bond_order": 0.56, "charge": -0.62, "hydrogen_bonds_accepted": 0, "angle_from_the_leaving_atom": 105}, {"atoms": "Si2–F3", "group": "F", "length_ang": 1.681, "bond_order": 0.53, "charge": -0.62, "hydrogen_bonds_accepted": 0, "angle_from_the_leaving_atom": 98}, {"atoms": "Si2–F4", "group": "F", "length_ang": 1.668, "bond_order": 0.55, "charge": -0.62, "hydrogen_bonds_accepted": 0, "angle_from_the_leaving_atom": 105}, {"atoms": "Si2–F8", "group": "F", "length_ang": 1.707, "bond_order": 0.5, "charge": -0.6, "hydrogen_bonds_accepted": 1, "angle_from_the_leaving_atom": 97}, {"atoms": "Si2–O10", "group": "OH₂", "length_ang": 2.628, "bond_order": 0.12, "charge": -0.77, "hydrogen_bonds_accepted": 0, "angle_from_the_leaving_atom": 180}]}, {"point": "intermediate 2", "what": "an adduct", "molecules": "Si₃H₈NOF₄⁻ + H₂O", "free_energy_at_25_C_kJ_per_mol": {"ωB97M-V": -30.9, "PBE0-D3(BJ)": -16.3, "r²SCAN-D4": -29.3, "LC-ωPBE-D3(BJ)": -22.3, "CCSD(T)": -19.1, "ωB97M-V in C-PCM": -31.8}, "energy_without_thermal_terms_by_ωB97M-V_kJ_per_mol": -105.6, "centre": "Si2", "centre's_charge": 1.94, "centre's_neighbours": [{"atoms": "Si2–N5", "group": "N(Si)(Si), which leaves", "length_ang": 1.816, "bond_order": 0.59, "charge": -1.34, "hydrogen_bonds_accepted": 0}, {"atoms": "Si2–F1", "group": "F", "length_ang": 1.687, "bond_order": 0.53, "charge": -0.64, "hydrogen_bonds_accepted": 0, "angle_from_the_leaving_atom": 97}, {"atoms": "Si2–F3", "group": "F", "length_ang": 1.703, "bond_order": 0.49, "charge": -0.63, "hydrogen_bonds_accepted": 0, "angle_from_the_leaving_atom": 91}, {"atoms": "Si2–F4", "group": "F", "length_ang": 1.704, "bond_order": 0.52, "charge": -0.65, "hydrogen_bonds_accepted": 0, "angle_from_the_leaving_atom": 171}, {"atoms": "Si2–F8", "group": "F", "length_ang": 1.708, "bond_order": 0.49, "charge": -0.63, "hydrogen_bonds_accepted": 0, "angle_from_the_leaving_atom": 91}, {"atoms": "Si2–O9", "group": "OH₂", "length_ang": 1.978, "bond_order": 0.34, "charge": -0.7, "hydrogen_bonds_accepted": 0, "angle_from_the_leaving_atom": 88}], "imaginary_modes_counted_as_real_per_cm": ["58i"]}, {"point": "saddle 2", "what": "Between the two ends of its descents, H17 moves from O9 to N5 and H19 moves from O10 to O9.", "unstable_mode_per_cm": "1331i", "that_mode_mostly_changes": ["N5–H17", "O9–H17", "O10–H19", "O9–H19"], "free_energy_at_25_C_kJ_per_mol": {"ωB97M-V": 10.6, "PBE0-D3(BJ)": 12.1, "r²SCAN-D4": -7.6, "LC-ωPBE-D3(BJ)": 11.0, "CCSD(T)": 26.6, "ωB97M-V in C-PCM": 7.8}, "energy_without_thermal_terms_by_ωB97M-V_kJ_per_mol": -53.8, "centre": "Si2", "centre's_charge": 1.94, "centre's_neighbours": [{"atoms": "Si2–N5", "group": "N(Si)(Si), which leaves", "length_ang": 1.954, "bond_order": 0.47, "charge": -1.24, "hydrogen_bonds_accepted": 1}, {"atoms": "Si2–F1", "group": "F", "length_ang": 1.693, "bond_order": 0.52, "charge": -0.64, "hydrogen_bonds_accepted": 0, "angle_from_the_leaving_atom": 90}, {"atoms": "Si2–F3", "group": "F", "length_ang": 1.706, "bond_order": 0.49, "charge": -0.63, "hydrogen_bonds_accepted": 0, "angle_from_the_leaving_atom": 89}, {"atoms": "Si2–F4", "group": "F", "length_ang": 1.697, "bond_order": 0.49, "charge": -0.63, "hydrogen_bonds_accepted": 0, "angle_from_the_leaving_atom": 88}, {"atoms": "Si2–F8", "group": "F", "length_ang": 1.697, "bond_order": 0.52, "charge": -0.65, "hydrogen_bonds_accepted": 0, "angle_from_the_leaving_atom": 179}, {"atoms": "Si2–O10", "group": "OH", "length_ang": 1.837, "bond_order": 0.47, "charge": -0.8, "hydrogen_bonds_accepted": 1, "angle_from_the_leaving_atom": 91}], "other_changing_bonds": [{"atoms": "N5–H17", "length_ang": 1.351, "bond_order": 0.38}, {"atoms": "O9–H17", "length_ang": 1.184, "bond_order": 0.46}, {"atoms": "O9–H19", "length_ang": 1.189, "bond_order": 0.44}, {"atoms": "O10–H19", "length_ang": 1.225, "bond_order": 0.4}]}, {"point": "intermediate 3", "what": "an adduct", "molecules": "Si₃H₈NOF₄⁻ + H₂O", "free_energy_at_25_C_kJ_per_mol": {"ωB97M-V": -50.9, "PBE0-D3(BJ)": -36.1, "r²SCAN-D4": -49.0, "LC-ωPBE-D3(BJ)": -44.8, "CCSD(T)": -39.4, "ωB97M-V in C-PCM": -53.2}, "energy_without_thermal_terms_by_ωB97M-V_kJ_per_mol": -122.8, "centre": "Si2", "centre's_charge": 1.96, "centre's_neighbours": [{"atoms": "Si2–N5", "group": "NH(Si)(Si), which leaves", "length_ang": 2.068, "bond_order": 0.35, "charge": -1.1, "hydrogen_bonds_accepted": 0}, {"atoms": "Si2–F1", "group": "F", "length_ang": 1.709, "bond_order": 0.49, "charge": -0.63, "hydrogen_bonds_accepted": 0, "angle_from_the_leaving_atom": 87}, {"atoms": "Si2–F3", "group": "F", "length_ang": 1.685, "bond_order": 0.53, "charge": -0.64, "hydrogen_bonds_accepted": 0, "angle_from_the_leaving_atom": 177}, {"atoms": "Si2–F4", "group": "F", "length_ang": 1.698, "bond_order": 0.52, "charge": -0.64, "hydrogen_bonds_accepted": 0, "angle_from_the_leaving_atom": 85}, {"atoms": "Si2–F8", "group": "F", "length_ang": 1.689, "bond_order": 0.51, "charge": -0.65, "hydrogen_bonds_accepted": 0, "angle_from_the_leaving_atom": 87}, {"atoms": "Si2–O9", "group": "OH", "length_ang": 1.742, "bond_order": 0.56, "charge": -0.88, "hydrogen_bonds_accepted": 1, "angle_from_the_leaving_atom": 88}], "imaginary_modes_counted_as_real_per_cm": ["7i"]}, {"point": "saddle 3", "what": "Between the two ends of its descents, Si2–N5 breaks.", "unstable_mode_per_cm": "81i", "that_mode_mostly_changes": ["Si2–N5"], "free_energy_at_25_C_kJ_per_mol": {"ωB97M-V": -47.9, "PBE0-D3(BJ)": -32.9, "r²SCAN-D4": -48.3, "LC-ωPBE-D3(BJ)": -36.8, "CCSD(T)": -38.2, "ωB97M-V in C-PCM": -50.7}, "energy_without_thermal_terms_by_ωB97M-V_kJ_per_mol": -120.5, "centre": "Si2", "centre's_charge": 2.0, "centre's_neighbours": [{"atoms": "Si2–N5", "group": "NH(Si)(Si), which leaves", "length_ang": 2.585, "bond_order": 0.14, "charge": -1.15, "hydrogen_bonds_accepted": 0}, {"atoms": "Si2–F1", "group": "F", "length_ang": 1.685, "bond_order": 0.52, "charge": -0.63, "hydrogen_bonds_accepted": 0, "angle_from_the_leaving_atom": 83}, {"atoms": "Si2–F3", "group": "F", "length_ang": 1.675, "bond_order": 0.54, "charge": -0.61, "hydrogen_bonds_accepted": 0, "angle_from_the_leaving_atom": 80}, {"atoms": "Si2–F4", "group": "F", "length_ang": 1.672, "bond_order": 0.53, "charge": -0.63, "hydrogen_bonds_accepted": 0, "angle_from_the_leaving_atom": 82}, {"atoms": "Si2–F8", "group": "F", "length_ang": 1.651, "bond_order": 0.57, "charge": -0.62, "hydrogen_bonds_accepted": 0, "angle_from_the_leaving_atom": 177}, {"atoms": "Si2–O9", "group": "OH", "length_ang": 1.71, "bond_order": 0.63, "charge": -0.89, "hydrogen_bonds_accepted": 1, "angle_from_the_leaving_atom": 83}]}, {"point": "the products' complex", "molecules": "SiHOF₄⁻ + Si₂H₇N + H₂O", "free_energy_at_25_C_kJ_per_mol": {"ωB97M-V": -70.3, "PBE0-D3(BJ)": -61.8, "r²SCAN-D4": -73.0, "LC-ωPBE-D3(BJ)": -63.6, "CCSD(T)": -69.1, "ωB97M-V in C-PCM": -74.5}, "energy_without_thermal_terms_by_ωB97M-V_kJ_per_mol": -132.4, "centre": "Si2", "centre's_charge": 2.04, "centre's_neighbours": [{"atoms": "Si2–N5", "group": "NH(Si)(Si), which leaves", "length_ang": 3.904, "bond_order": 0, "charge": -1.18, "hydrogen_bonds_accepted": 1}, {"atoms": "Si2–F1", "group": "F", "length_ang": 1.701, "bond_order": 0.51, "charge": -0.64, "hydrogen_bonds_accepted": 0}, {"atoms": "Si2–F3", "group": "F", "length_ang": 1.641, "bond_order": 0.59, "charge": -0.61, "hydrogen_bonds_accepted": 0}, {"atoms": "Si2–F4", "group": "F", "length_ang": 1.69, "bond_order": 0.52, "charge": -0.65, "hydrogen_bonds_accepted": 0}, {"atoms": "Si2–F8", "group": "F", "length_ang": 1.641, "bond_order": 0.59, "charge": -0.61, "hydrogen_bonds_accepted": 0}, {"atoms": "Si2–O9", "group": "OH", "length_ang": 1.657, "bond_order": 0.71, "charge": -0.89, "hydrogen_bonds_accepted": 1}]}], "barrier": {"at_25_C_kJ_per_mol": {"ωB97M-V": 59.1, "PBE0-D3(BJ)": 51.3, "r²SCAN-D4": 39.7, "LC-ωPBE-D3(BJ)": 50.3, "CCSD(T)": 72.2, "ωB97M-V in C-PCM": 56.8}, "range_over_the_methods_kJ_per_mol": 32.5, "that_range_as_percent_of_ωB97M-V's_barrier": 55, "by_ωB97M-V_it_runs": "from intermediate 1 to saddle 2", "its_parts_by_ωB97M-V_kJ_per_mol": {"energy_in_a_vacuum": 112.9, "the_continuum": -52.4, "zero_point_energy": -12.8, "thermal_enthalpy": -8.0, "minus_T_times_entropy": 19.5}, "the_same_rise_by_the_structures'_B3LYP-D4_kJ_per_mol": 57.4}, "rates": [{"celsius": 25, "barrier_by_ωB97M-V_kJ_per_mol": 59.1, "log10_of_the_rate_per_second_with_1_mol_per_L_of_etchant": {"ωB97M-V": 2.4, "PBE0-D3(BJ)": 3.8, "r²SCAN-D4": 5.8, "LC-ωPBE-D3(BJ)": 4.0, "CCSD(T)": 0.1, "ωB97M-V in C-PCM": 2.8}}, {"celsius": 80, "barrier_by_ωB97M-V_kJ_per_mol": 62.0, "log10_of_the_rate_per_second_with_1_mol_per_L_of_etchant": {"ωB97M-V": 3.7, "PBE0-D3(BJ)": 4.9, "r²SCAN-D4": 6.6, "LC-ωPBE-D3(BJ)": 5.0, "CCSD(T)": 1.8, "ωB97M-V in C-PCM": 4.1}}], "no_reactants'_complex": "By ωB97M-V at 25 °C, the lowest that was found lies above both the separate reactants and a saddle or held point that leads on from it, so it's left out, and the path starts from the separate reactants.", "ways_into_side_wells": [{"from": "the reactants' complex", "to": "an adduct", "point": "held point 2", "what": "No lower saddle was found for this part, in which Si2–O9 forms and H18 moves from O9 to F8. In its place this is the structure relaxed with Si2–O9 held apart, from which DFT falls to the bonded side when it's let go.", "force_left_on_that_bond_eV_per_ang": 0.09, "free_energy_at_25_C_kJ_per_mol": {"ωB97M-V": 37.6, "PBE0-D3(BJ)": 41.4, "r²SCAN-D4": 36.1, "LC-ωPBE-D3(BJ)": 41.5, "CCSD(T)": 42.5, "ωB97M-V in C-PCM": 38.0}, "energy_without_thermal_terms_by_ωB97M-V_kJ_per_mol": -20.8, "centre": "Si2", "centre's_charge": 2.06, "centre's_neighbours": [{"atoms": "Si2–N5", "group": "N(Si)(Si), which leaves", "length_ang": 1.675, "bond_order": 0.83, "charge": -1.35, "hydrogen_bonds_accepted": 0}, {"atoms": "Si2–F1", "group": "F", "length_ang": 1.589, "bond_order": 0.66, "charge": -0.56, "hydrogen_bonds_accepted": 0, "angle_from_the_leaving_atom": 114}, {"atoms": "Si2–F3", "group": "F", "length_ang": 1.593, "bond_order": 0.65, "charge": -0.57, "hydrogen_bonds_accepted": 0, "angle_from_the_leaving_atom": 116}, {"atoms": "Si2–F4", "group": "F", "length_ang": 1.598, "bond_order": 0.64, "charge": -0.57, "hydrogen_bonds_accepted": 0, "angle_from_the_leaving_atom": 111}, {"atoms": "Si2–O9", "group": "OH₂", "length_ang": 3.367, "bond_order": 0, "charge": -0.85, "hydrogen_bonds_accepted": 0, "angle_from_the_leaving_atom": 81}]}, {"from": "intermediate 2", "to": "an adduct", "point": "saddle 4", "what": "Between the two ends of its descents, Si2–F8 breaks, H18 moves from O9 to F8 and H20 moves from O10 to O9.", "unstable_mode_per_cm": "329i", "that_mode_mostly_changes": ["F8–H18", "O9–H18", "O10–H20"], "free_energy_at_25_C_kJ_per_mol": {"ωB97M-V": 34.0, "PBE0-D3(BJ)": 43.2, "r²SCAN-D4": 24.0, "LC-ωPBE-D3(BJ)": 40.6, "CCSD(T)": 51.8, "ωB97M-V in C-PCM": 32.3}, "energy_without_thermal_terms_by_ωB97M-V_kJ_per_mol": -35.8, "centre": "Si2", "centre's_charge": 1.92, "centre's_neighbours": [{"atoms": "Si2–N5", "group": "N(Si)(Si), which leaves", "length_ang": 1.798, "bond_order": 0.61, "charge": -1.34, "hydrogen_bonds_accepted": 0}, {"atoms": "Si2–F1", "group": "F", "length_ang": 1.688, "bond_order": 0.53, "charge": -0.64, "hydrogen_bonds_accepted": 0, "angle_from_the_leaving_atom": 97}, {"atoms": "Si2–F3", "group": "F", "length_ang": 1.686, "bond_order": 0.51, "charge": -0.63, "hydrogen_bonds_accepted": 0, "angle_from_the_leaving_atom": 96}, {"atoms": "Si2–F4", "group": "F", "length_ang": 1.694, "bond_order": 0.51, "charge": -0.63, "hydrogen_bonds_accepted": 0, "angle_from_the_leaving_atom": 96}, {"atoms": "Si2–F8", "group": "F", "length_ang": 2.114, "bond_order": 0.26, "charge": -0.57, "hydrogen_bonds_accepted": 1, "angle_from_the_leaving_atom": 177}, {"atoms": "Si2–O10", "group": "OH", "length_ang": 1.769, "bond_order": 0.55, "charge": -0.87, "hydrogen_bonds_accepted": 1, "angle_from_the_leaving_atom": 99}], "other_changing_bonds": [{"atoms": "F8–H18", "length_ang": 1.204, "bond_order": 0.35}, {"atoms": "O9–H18", "length_ang": 1.153, "bond_order": 0.47}, {"atoms": "O9–H20", "length_ang": 1.039, "bond_order": 0.63}, {"atoms": "O10–H20", "length_ang": 1.519, "bond_order": 0.2}]}], "net_reaction": {"about": "That bond's reaction with the neutral reagent, between separate molecules in the continuum with no explicit water, each at 1 mol/L but for water, which is pure. Against eight measured equilibria, ωB97M-V's net reactions are 28 kJ/mol (109%) too favourable for the four in which HF replaces a borate's OH, and 6 (47%) off on average for the rest. Against the NBS tables (Wagman et al., J. Phys. Chem. Ref. Data 11, Suppl. 2, 1982), ωB97M-V in SMD hydrates a lone HF 14 kJ/mol (43%) too weakly, and a water 4 kJ/mol (16%) too strongly, which by itself makes the side with HF too high.", "smiles": "F + F[Si](F)(F)N([SiH3])[SiH3] >> F[Si](F)(F)F + [SiH3]N[SiH3]", "free_energy_at_25_C_kJ_per_mol": {"ωB97M-V": -50.0, "PBE0-D3(BJ)": -47.3, "r²SCAN-D4": -57.0, "LC-ωPBE-D3(BJ)": -43.2, "CCSD(T)": -53.4, "ωB97M-V in C-PCM": -51.4}, "energy_without_thermal_terms_by_ωB97M-V_kJ_per_mol": -40.1}, "other_saddles_or_held_points": {"about": "These are the structures' own B3LYP-D4 energies, with no thermal terms, above the separate reactants. None is on the paths above.", "list": [{"between": ["an adduct", "an adduct"], "is_a_saddle": true, "energy_kJ_per_mol": -35.3, "changing_bonds_ang": ["N–H 1.27", "F–H 1.33", "O–H 1.08", "O–H 1.26"]}, {"between": ["intermediate 3", "an adduct"], "is_a_saddle": true, "energy_kJ_per_mol": -25.5, "changing_bonds_ang": ["Si–F 2.63", "N–H 1.08", "F–H 1.54"]}, {"between": ["intermediate 3", "an adduct"], "is_a_saddle": true, "energy_kJ_per_mol": -23.5, "changing_bonds_ang": ["Si–F 2.62"]}]}, "starts_in_the_search": 9156, "series": ["Si–N(SiH₃)₂, with NH₂ or F on the centre, in which what changes is the number of F groups on the centre", "SiF₃ bound to N, in which what changes is the group that leaves", "SiF₃ bound to SiH₃ through a bridge, in which what changes is the bridge", "SiF₃–N(SiH₃)₂ with each etchant"], "structures_ang": {"the separate cluster": ["F -1.927 -1.935 0.408", "Si -1.650 -0.385 0.175", "F -2.467 0.034 -1.125", "F -2.358 0.335 1.406", "N -0.030 0.000 -0.006", "Si 1.137 -0.373 1.275", "Si 0.601 0.782 -1.466", "H 1.771 0.876 1.752", "H 2.174 -1.291 0.753", "H 0.373 -1.018 2.368", "H 2.046 0.982 -1.212", "H 0.401 -0.089 -2.646", "H -0.073 2.082 -1.682"], "held point 1": ["F -2.475 0.481 0.357", "Si -1.529 -0.727 -0.051", "F -1.052 -1.403 1.310", "F -2.479 -1.832 -0.705", "N -0.299 -0.283 -1.098", "Si 0.619 -1.529 -1.962", "Si 0.188 1.385 -1.450", "F 0.463 1.516 1.704", "O -1.276 1.096 3.516", "O 2.227 -0.307 1.437", "H 2.031 -1.090 -2.018", "H 0.099 -1.698 -3.338", "H 0.484 -2.798 -1.211", "H -0.812 2.326 -0.913", "H 0.230 1.492 -2.932", "H 1.547 1.657 -0.943", "H -1.576 0.184 3.394", "H -0.592 1.242 2.789", "H 1.532 0.419 1.518", "H 2.670 -0.131 0.595"], "intermediate 1": ["F -0.870 -1.650 -0.144", "Si 0.208 -0.459 -0.504", "F 1.227 -1.619 -1.207", "F -0.912 0.680 0.146", "N 1.436 0.056 0.608", "Si 1.099 1.354 1.735", "Si 2.996 -0.739 0.577", "F -0.015 0.228 -1.974", "O -3.460 -1.623 -1.519", "O -3.384 1.139 -0.978", "H 0.762 2.629 1.057", "H 0.023 1.016 2.698", "H 2.335 1.590 2.522", "H 3.831 -0.121 1.637", "H 2.907 -2.188 0.879", "H 3.712 -0.554 -0.709", "H -3.513 -0.649 -1.389", "H -2.624 -1.859 -1.085", "H -3.268 1.686 -1.769", "H -2.491 1.081 -0.580"], "saddle 1": ["F -1.269 0.341 -1.148", "Si -0.269 -0.527 -0.135", "F -0.360 -1.816 -1.212", "F -0.075 -1.629 1.102", "N 1.356 0.008 -0.526", "Si 2.309 -0.947 -1.618", "Si 1.960 1.471 0.189", "F -0.590 0.647 1.061", "O -3.217 1.146 1.723", "O -2.703 -1.320 0.461", "H 3.670 -0.357 -1.697", "H 1.757 -0.976 -2.998", "H 2.459 -2.352 -1.159", "H 2.128 1.371 1.662", "H 1.088 2.640 -0.091", "H 3.295 1.762 -0.391", "H -2.259 1.215 1.543", "H -3.627 1.814 1.152", "H -3.076 -0.529 0.906", "H -2.577 -1.963 1.175"], "intermediate 2": ["F 1.687 -0.796 -2.309", "Si 0.323 -0.990 -1.335", "F 1.027 -2.277 -0.471", "F -0.349 -2.125 -2.413", "N 0.801 0.182 -0.033", "Si 0.644 1.870 -0.342", "Si 1.469 -0.421 1.437", "F -0.529 0.241 -2.159", "O -1.335 -1.358 -0.321", "O -2.480 0.540 1.137", "H -0.762 2.369 -0.333", "H 1.344 2.627 0.733", "H 1.252 2.304 -1.626", "H 2.813 -1.046 1.295", "H 0.593 -1.403 2.129", "H 1.643 0.716 2.384", "H -1.733 -0.613 0.218", "H -2.044 -1.728 -0.871", "H -2.176 0.496 2.058", "H -2.188 1.413 0.824"], "saddle 2": ["F -2.524 0.131 0.116", "Si -1.203 -0.789 0.641", "F -1.228 -1.710 -0.794", "F -1.060 0.133 2.059", "N 0.027 0.459 -0.223", "Si 0.030 0.348 -1.984", "Si 0.038 2.070 0.502", "F -2.253 -1.889 1.395", "O 2.150 -0.591 0.612", "O 0.201 -1.811 1.240", "H 0.797 1.507 -2.514", "H 0.738 -0.875 -2.426", "H -1.321 0.410 -2.586", "H -1.312 2.623 0.747", "H 0.724 2.992 -0.442", "H 0.823 2.070 1.757", "H 1.251 0.000 0.119", "H 2.658 -1.023 -0.094", "H 1.301 -1.338 0.980", "H 0.166 -2.715 0.894"], "intermediate 3": ["F 0.866 1.926 -0.499", "Si 0.276 1.038 0.838", "F -0.235 2.434 1.632", "F 1.812 1.122 1.555", "N 0.993 -0.660 -0.099", "Si -0.343 -1.757 -0.610", "Si 2.189 -0.302 -1.395", "F -0.245 0.020 2.080", "O -1.233 0.764 0.012", "O -3.582 0.525 1.302", "H 0.311 -3.063 -0.890", "H -0.918 -1.264 -1.876", "H -1.333 -1.962 0.457", "H 2.792 -1.602 -1.786", "H 1.476 0.251 -2.561", "H 3.254 0.582 -0.891", "H -2.703 0.631 0.850", "H -1.321 1.287 -0.796", "H 1.508 -1.140 0.652", "H -3.564 1.168 2.025"], "saddle 3": ["F 2.247 0.736 -0.137", "Si 1.319 0.530 1.255", "F 1.877 -1.048 1.331", "F 0.144 0.131 2.375", "N -0.333 -0.611 -0.374", "Si -0.014 -0.032 -1.999", "Si -0.385 -2.331 -0.033", "F 2.412 1.169 2.313", "O 0.401 1.920 0.872", "O -2.294 1.573 0.770", "H 0.127 1.440 -2.002", "H 1.212 -0.691 -2.500", "H -1.131 -0.381 -2.921", "H -1.533 -2.971 -0.733", "H 0.854 -2.954 -0.550", "H -0.553 -2.573 1.415", "H 0.740 2.407 0.108", "H -1.330 1.794 0.822", "H -1.153 -0.129 0.020", "H -2.606 2.020 -0.031"], "the products' complex": ["F 0.969 -1.526 -0.601", "Si 1.498 -0.260 -1.606", "F 1.040 -1.138 -2.914", "F 2.065 0.954 -2.635", "N -1.156 -0.222 1.257", "Si -2.154 -1.343 0.368", "Si 0.085 -0.612 2.419", "F 3.026 -0.492 -1.057", "O 0.472 0.824 -0.886", "O 0.388 3.542 -1.218", "H -1.642 -2.712 0.595", "H -2.139 -1.042 -1.086", "H -3.564 -1.258 0.830", "H -0.339 -0.203 3.783", "H 0.314 -2.073 2.390", "H 1.354 0.095 2.112", "H -1.613 0.679 1.435", "H -0.083 0.465 -0.155", "H 1.037 3.760 -1.903", "H 0.442 2.561 -1.127"], "held point 2": ["F -2.561 -0.200 1.472", "Si -1.512 -1.046 0.631", "F -0.469 -1.642 1.676", "F -2.307 -2.333 0.117", "N -0.851 -0.208 -0.660", "Si -0.208 -1.089 -2.059", "Si -0.752 1.555 -0.799", "F 2.395 0.748 1.950", "O -0.020 1.453 2.324", "O 2.688 -0.895 0.031", "H 0.984 -0.360 -2.547", "H -1.222 -1.147 -3.137", "H 0.148 -2.458 -1.625", "H 0.588 2.055 -0.430", "H -1.814 2.190 0.004", "H -0.973 1.842 -2.240", "H -0.319 0.960 3.101", "H 0.936 1.164 2.190", "H 2.700 -0.364 -0.777", "H 2.570 -0.227 0.778"], "saddle 4": ["F 1.902 1.032 -0.775", "Si 0.323 0.603 -0.361", "F 0.229 -0.375 -1.731", "F 0.302 1.843 0.794", "N 0.740 -0.710 0.795", "Si 0.771 -2.335 0.221", "Si 1.082 -0.297 2.433", "F -0.068 2.158 -1.738", "O -2.278 1.673 -2.289", "O -1.440 0.491 -0.263", "H 1.817 -2.583 -0.809", "H -0.526 -2.777 -0.359", "H 1.066 -3.249 1.358", "H -0.084 0.288 3.153", "H 2.209 0.664 2.575", "H 1.468 -1.526 3.176", "H -1.782 0.928 0.530", "H -1.182 2.011 -2.170", "H -2.361 1.109 -3.077", "H -2.187 1.051 -1.462"]}, "run_times": ["search by a learned potential (OrbMol-v2) plus a model of solvation, 3 runs (7 to 20 atoms): 68 to 747 s each on 16 vCPUs (AMD EPYC).", "convergence of saddles, with the descents to their ends, by B3LYP-D4 in C-PCM water, in PySCF, 9 runs (20 atoms): 185 to 601 s each on 8 vCPUs (AMD EPYC, Intel Xeon).", "relaxation of the lowest candidates by B3LYP-D4 in C-PCM water, in PySCF, 7 runs (20 atoms): 52 to 382 s each on 8 vCPUs (AMD EPYC, Intel Xeon).", "vibrations by B3LYP-D4 in C-PCM water, in PySCF, 12 runs (13 to 20 atoms): 154 to 469 s each on 16 vCPUs (AMD EPYC, Intel Xeon).", "def2-TZVPD single points in PySCF, in four functionals in SMD water, and in ωB97M-V also in C-PCM and a vacuum, 19 runs (2 to 20 atoms): 11 to 776 s each on 4 vCPUs (AMD EPYC, Intel Xeon).", "relaxation of the lowest candidates by B3LYP-D4 in C-PCM water, in PySCF, 5 runs (2 to 13 atoms): 12 to 225 s each on 4 vCPUs (AMD EPYC, Intel Xeon).", "search by a learned potential (OrbMol-v2) plus a model of solvation, 4 runs (2 to 10 atoms): 11 to 398 s each on 4 vCPUs (AMD EPYC, Intel Xeon).", "vibrations by B3LYP-D4 in C-PCM water, in PySCF, 4 runs (2 to 10 atoms): 7 to 86 s each on 4 vCPUs (AMD EPYC)."]}